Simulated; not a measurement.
{"formula": "ZrNiB4", "space_group": "Cmmm", "property": "orbital make-up of the electronic states", "method": {"name": "r²SCAN, with Löwdin's projections of the states", "program": "our DFT code", "known_error": "In our tests on 61 crystals, our DFT code and VASP agreed within 0.05 eV on a centre and 1 point on a share nine times in ten, but another choice of orbitals often changes a share by 10 to 60% of itself, and typically moves a centre by 0.1 eV, or by 0.3 for an early metal's d and 0.7 for a metal's p."}, "notes": ["Our DFT code projects the states on free atoms' orbitals, made orthogonal by Löwdin's method, and our own script averages over energy, so counts and shares are approximate.", "A shell's centre is the mean energy of the middle 80% of its filled states, over all its element's atoms, and its marks are the means around their 10% and 90% points. Its count includes its share of the bonds, so a formally empty shell has one too.", "Energies are from the Fermi level, and states are counted down to −12 eV, or −17 for Zr 4d and B 2p. A shell may have gaps between its marks, so its centre is a mean and needn't be a level. Weight in a distant band can pull a mark far out, and the centre too.", "Densities of states are of both spins, and are converged to about 5%, except beside narrow peaks and in dips. Those at the Fermi level are averaged over about 0.1 eV, so beside a steep edge they take in its tail.", "The rest of the states lies in shells that aren't named, such as most elements' outer s, or in no orbital, as between the atoms. Most metals' empty p shells aren't projected on, so their neighbours' counts and shares take in part of that weight."], "structure": {"cell": {"a": 7.129, "b": 9.119, "c": 3.272}, "sites": [["Zr", "4i", 0, 0.1966, 0], ["Ni", "4g", 0.3227, 0, 0], ["B", "4h", 0.1213, 0, 0.5], ["B", "4j", 0, 0.4057, 0.5], ["B", "8q", 0.2241, 0.3415, 0.5]], "relaxed_in": "r²SCAN", "starting_structure": "a calculated one, made by putting other elements into a structure from the Materials Project or the Crystallography Open Database and relaxing it with the learned potential PET-OMat"}, "values": {"filled_shells": {"Zr 4d": {"electrons_per_atom": 2.9, "centre_eV": -4.12, "lower_mark_eV": -9.5, "upper_mark_eV": -0.7}, "Ni 3d": {"electrons_per_atom": 8.7, "centre_eV": -2.99, "lower_mark_eV": -5.3, "upper_mark_eV": -1.0}, "B 2p": {"electrons_per_atom": 2.6, "centre_eV": -5.36, "lower_mark_eV": -10.3, "upper_mark_eV": -1.8}}, "states_at_the_fermi_level_per_eV_per_atom": 0.29, "mean_states_per_eV_per_atom_in_ranges_from_the_fermi_level": {"−1.5 to 0 eV": 0.33, "−0.3 to 0 eV": 0.34, "0 to 0.3 eV": 0.23, "0 to 1.5 eV": 0.23}, "shares_at_the_fermi_level_percent": {"Ni 3d": 41, "B 2p": 34, "Zr 4d": 19, "the rest": 5}, "states_at_the_fermi_level_per_eV_per_atom_of_its_element": {"Zr 4d": 0.34, "Ni 3d": 0.72, "B 2p": 0.15}}, "ground_state": {"method": "r²SCAN", "program": "our DFT code", "energy_above_hull_meV_per_atom": 9, "magnetic_order": "none"}, "notes_on_the_results": {"notes": ["Within 1.5 eV of the Fermi level the density of states, per eV and atom and averaged over about 0.1 eV, is highest (0.40) at −1.25 eV. Within 1.5 eV of the Fermi level it is lowest (0.21) at +0.85 eV."]}, "run_times": {"this_property": ["Our DFT code, r²SCAN single point with density of states (12 atoms, 539 k-points, 2,880-point k-mesh for the density of states): 15 s on 16 vCPUs (AMD EPYC)."]}}